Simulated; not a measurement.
{"formula": "PdTeSe3", "space_group": "P-1", "property": "electric field gradients and quadrupole couplings", "method": {"name": "r²SCAN+rVV10", "program": "dft", "known_error": "In our tests on 74 crystals, 83 quadrupole couplings of various elements lay typically 10% from the measured ones, and within 25% four times in five, though small ones can be far off."}, "notes": ["The gradients are for atoms at rest. Vzz is the tensor's principal value of largest size. A site's number counts its element's sites in the structure's order.", "Spin–orbit coupling is left out, which can move the gradients at and beside Te. In our tests it moved some heavy elements' by next to nothing, and Bi's in Bi₂Se₃ by over half.", "The remaining notes are on the crystal's structure and ground state.", "Without spin–orbit coupling, a narrow gap in r²SCAN+rVV10 of a compound of Sb, Te, Hg or Tl can be too wide as well as too narrow."], "caution": "Some of these results are doubtful; see the notes after them.", "structure": {"cell": {"a": 5.864, "b": 6.692, "c": 6.877, "alpha": 90.09, "beta": 85.24, "gamma": 86.63}, "sites": [["Pd", "1a", 0, 0, 0], ["Pd", "1b", 0, 0, 0.5], ["Te", "2i", 0.2071, 0.4749, 0.2357], ["Se", "2i", 0.1191, 0.2409, 0.7334], ["Se", "2i", 0.1341, 0.7525, 0.7347], ["Se", "2i", 0.3771, 0.0056, 0.146]], "relaxed_in": "r²SCAN+rVV10", "starting_structure": "a calculated one from the Alexandria database"}, "values": {"sites": {"Pd1": {"Vzz_1e21_V_per_m2": null}, "Pd2": {"Vzz_1e21_V_per_m2": null}, "Te": {"Vzz_1e21_V_per_m2": -95.3, "asymmetry": 0.17}, "Se1": {"Vzz_1e21_V_per_m2": 21.7, "asymmetry": 0.69, "Vzz_axis": "towards a neighbouring Te"}, "Se2": {"Vzz_1e21_V_per_m2": 25.9, "asymmetry": 0.54, "Vzz_axis": "towards a neighbouring Te"}, "Se3": {"Vzz_1e21_V_per_m2": 38.0, "asymmetry": 0.99}}}, "ground_state": {"method": "r²SCAN+rVV10", "program": "dft", "energy_above_hull_meV_per_atom": 69, "magnetic_order": "none"}, "notes_on_the_results": {"notes": ["In 10²¹ V/m², Vzz comes out as +2.13 (asymmetry 0.79) at Pd1 and −1.26 (asymmetry 0.95) at Pd2. That isn't given as a value, since it's what is left of large parts that cancel, on which our codes have disagreed.", "By Löwdin's projections, Se1's p orbital along the axis of Vzz holds 1.23 electrons, and the two across it 1.52 each on average; Se2's p orbital along the axis of Vzz holds 1.19 electrons, and the two across it 1.52 each on average; Se3's p orbital along the axis of Vzz holds 1.09 electrons, and the two across it 1.59 each on average. These counts move charge from anions to cations, so they compare only between sites with like neighbours, and to about 0.03 electron. In our tests such counts followed large changes of a gradient, but not always those of about 10%.", "Where the asymmetry is near 1, Vzz's sign and axis say little."]}, "run_times": {"this_property": ["r²SCAN+rVV10 single point with electric field gradients (10 atoms, 160 k-points): 17 s on 16 vCPUs (AMD EPYC).", "r²SCAN+rVV10 single point (10 atoms, 160 k-points): 24 s on 16 vCPUs (AMD EPYC).", "Together these used 11 vCPU-minutes."]}}